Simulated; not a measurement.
{"step": "C2H5* → C2H4* + H*", "face": "tetragonal MoSi₂(112)", "about": "Part of a network of reactions for the thermal atomic layer deposition of MoSi2 on itself. The slab was cut from the crystal at rev-vdW-DF2's lattice (a = 3.215, c = 7.867 Å), and is 8.3 Å thick, with its lowest 57% of atoms held and Si outermost. In rev-vdW-DF2 it had the lowest surface energy of 19 endings of 9 low-index faces that aren't polar, each in its smallest cell, at chemical potentials midway between those of the film's equilibria with its two neighbouring solids. In rev-vdW-DF2's tests of this slab with Cl, CO and an adatom, a finer k-mesh than the energies' moved an energy of adsorption by up to 0.02 eV (1.8%), a wider cell (where the site was the same) by 0.03 eV (2.3%), and more held layers by 0.09 eV (7.4%), where the percentages are of those energies' mean size. Its outer atoms shift off their symmetric places, in patterns that lie within 0.02 eV a cell of one another. The film is taken to be this form of the crystal, though it may grow in another, or be amorphous.", "method": "Plane-wave PAW DFT in our DFT code. rev-vdW-DF2 made the structures and vibrations, from starts that learned potentials proposed, and r²SCAN+rVV10, optB88-vdW and RPBE are single points on those structures. optB88-vdW is close kin to rev-vdW-DF2, so their agreement shows little, and RPBE has no dispersion, so it binds large fragments too weakly. A star marks what is adsorbed. Each fragment is alone in its cell on a clean face, where a film that grows is crowded and rough. Energies are electronic, with no zero-point energy unless they say so. The slab is Mo24Si60, with its lowest 48 atoms held, in a cell of 1.24 nm² by 25 Å, with a dipole correction. Its k-mesh is 2×2 shifted for structures and 3×3 for energies, which are extrapolated from a Gaussian smearing of 0.2 eV. Each energy had a search for lower electronic states. rev-vdW-DF2's also tested for a magnet, and the other methods have spin only where it found one. Wavenumbers are with the slab held still, so by the reduced mass the stretch of a bond to one of its atoms is too low, by up to about half where that atom is much the lighter. Reactants and products are each at their lowest found, and apart, from runs that aren't among those timed here. Atoms count as bonded within 1.22 times the sum of their covalent radii plus 0.1 Å, and hollows of different stacking aren't told apart.", "search": "The learned potential PET-MAD began 18 scans and 40 guesses with the bonds half made, and refined the lowest, which it also tried at 24 other places. Another learned potential climbed from 32 copies of the lowest tops. DFT tried 4 of the lowest paths, and a lower one may exist. Moves between sites and conformers are taken to be faster than the step. One calculator jumped between all these structures, which is the likely cause of any warning on its trajectory's energy.", "known_errors": ["Against 15 barriers of small molecules on Ru, Rh, Ir and NiAl, derived from measurements (three are those of functionals that match molecular beams, one of them RPBE), the mean absolute error was 0.41 eV (46% of the mean size) in rev-vdW-DF2, 0.50 (55%) in r²SCAN+rVV10, 0.35 (39%) in optB88-vdW and 0.16 (18%) in RPBE. On average rev-vdW-DF2 put the 7 from the gas 0.56 eV (77%) too low, the 5 splittings on the surface 0.29 eV (31%) too low and the 3 recombinations 0.28 eV (22%) too high. In rev-vdW-DF2, 29 differences between them of over 0.2 eV (0.87 on average) were 58% off, and 86% had the right sign. So rev-vdW-DF2 missed our pass mark (0.2 eV and 25%, with differences under 50% off and 85% right in sign). RPBE met it. Trends between faces are barely tested. No measured case had a halogen, a precursor or a large ligand, or was on Mo or a silicide.", "A random 162 steps were searched again on PET-MAD alone, about three times as hard and from another seed. In rev-vdW-DF2 its top was over 0.1 eV lower (about 14% of a typical barrier) in 24, and that much higher in 11. Only 10 of the lower ones were converged saddles that lead to the products, and those were at most 0.5 eV lower.", "As a test of the program alone, VASP made r²SCAN+rVV10 single points on the same structures for 1099 steps of smaller fragments without spin. Its barriers differed from our DFT code's by a mean 0.004 eV (0.6% of their mean size), and by at most 0.03."], "outcome": "The top is a saddle that was converged on DFT's forces, with a negative curvature along its mode. DFT relaxations from its two sides gave the structures before and after it. Those could stop at 0.05 eV/Å, so either may be a shelf and no true minimum.", "top_above_the_reactants_eV": {"rev-vdW-DF2": 1.82, "r²SCAN+rVV10": 1.97, "optB88-vdW": 1.83, "RPBE": 1.93, "range": "0.15 eV, 8% of their mean size (0.15 eV without RPBE)"}, "reaction_energy_eV": {"rev-vdW-DF2": 0.3, "r²SCAN+rVV10": 0.23, "optB88-vdW": 0.31, "RPBE": 0.48, "range": "0.25 eV, 76% of their mean size (0.08 eV without RPBE)", "signs": "agree"}, "rates": {"about": "By transition-state theory, at kT/h over the highest in free energy of the top and the two sides, with no tunnelling, diffusion or count of equivalent paths. Where two fragments meet, a constant is per site, and is to be multiplied by both coverages. The adsorbate's atoms vibrate harmonically on a rigid slab, with imaginary modes and those under 50 cm⁻¹ raised to that, which understates the entropy of what is loosely bound.", "°C": [200, 300, 400], "forward": {"rev-vdW-DF2_zero_point_change_to_the_top_eV": -0.16, "rev-vdW-DF2_prefactor_over_the_top_at_300_°C_per_s": "4.5e+12", "log10_rate_constant_per_s": {"rev-vdW-DF2": [-5.0, -1.9, 0.3], "r²SCAN+rVV10": [-6.6, -3.2, -0.8], "optB88-vdW": [-5.2, -2.0, 0.3], "RPBE": [-6.2, -2.8, -0.5], "range": [1.6, 1.3, 1.1], "range_without_RPBE": [1.6, 1.3, 1.1]}}, "backward": {"rev-vdW-DF2_zero_point_change_to_the_top_eV": -0.06, "rev-vdW-DF2_prefactor_over_the_top_at_300_°C_per_s": "4.2e+13", "log10_rate_constant_per_s": {"rev-vdW-DF2": [-2.1, 0.8, 2.7], "r²SCAN+rVV10": [-4.3, -1.1, 1.1], "optB88-vdW": [-2.0, 0.8, 2.7], "RPBE": [-1.2, 1.4, 3.3], "range": [3.1, 2.5, 2.2], "range_without_RPBE": [2.3, 1.9, 1.6]}}}, "in_rev-vdW-DF2": {"apart": {"C2H5*": "C to 1 Si", "C2H4*": "C to 1 Si (×2)", "H*": "H to 1 Si"}, "along_the_path": {"before": {"eV_against_the_top_on_the_structures_mesh": -1.13, "parting_C4–H7_Å": 1.1, "bonded": "C to 1 Si"}, "top": {"eV_against_the_top_on_the_structures_mesh": 0.0, "parting_C4–H7_Å": 1.68, "bonded": "C to 1 Si; H to 1 Si"}, "after": {"eV_against_the_top_on_the_structures_mesh": -0.43, "parting_C4–H7_Å": 2.92, "bonded": "H to 1 Si"}}, "at_the_top": {"bonds_to_the_slab_Å": {"C1–Si(s)": [2.39], "H7–Si(s)": [1.59]}, "own_bonds_Å": {"C1–H2": 1.09, "C1–H3": 1.09, "C1–C4": 1.39, "C4–H5": 1.09, "C4–H6": 1.09}, "bader_charge_e": -0.52, "bader_charges_e": {"C1": -0.18, "H2": 0.04, "H3": 0.03, "C4": -0.04, "H5": 0.04, "H6": 0.04, "H7": -0.45}, "work_function_eV": {"clean": 4.58, "with_it": 4.28}, "largest_move_of_a_slab_atom_Å": 0.22, "wavenumbers_cm-1": "548i 81 113 137 293 376 496 725 839 857 897 975 1202 1204 1395 1452 1575 3015 3035 3099 3127", "structure_Å": "C1 0.00 0.00 2.04; H2 -0.71 -0.79 1.78; H3 -0.44 0.98 2.24; C4 1.19 -0.33 2.67; H5 1.47 -1.38 2.82; H6 1.70 0.40 3.30; H7 2.47 -0.22 1.59; Si(s) 0.36 0.45 -0.28; Si(s) 2.95 -0.26 0.07"}}, "run_times": ["a search for a fragment's poses with the learned potential PET-MAD (91 atoms): 135 s on 16 vCPUs (AMD EPYC).", "a search for a step's saddles with the learned potential PET-MAD (91 atoms): 1,661 s on 16 vCPUs (AMD EPYC).", "rev-vdW-DF2 search for a saddle and its ends in our DFT code, with the learned potential PET-MAD choosing the steps, 2 runs (91 atoms): 521 to 1,173 s each on 16 vCPUs (AMD EPYC).", "rev-vdW-DF2 relaxation of a slab in our DFT code (84 atoms): 23 s on 16 vCPUs (AMD EPYC).", "rev-vdW-DF2 single point on a slab in our DFT code, with a search for lower electronic states, 3 runs (84 to 91 atoms): 16 to 246 s each on 16 vCPUs (AMD EPYC).", "r²SCAN+rVV10 single point on a slab in our DFT code, with a search for lower electronic states, 2 runs (84 to 91 atoms): 92 to 170 s each on 16 vCPUs (AMD EPYC).", "optB88-vdW single point on a slab in our DFT code, with a search for lower electronic states, 2 runs (84 to 91 atoms): 29 to 59 s each on 16 vCPUs (AMD EPYC).", "RPBE single point on a slab in our DFT code, with a search for lower electronic states, 2 runs (84 to 91 atoms): 41 to 46 s each on 16 vCPUs (AMD EPYC).", "searches for saddles and their ends with a learned potential, and not DFT (91 atoms): 32 s on one shared H100.", "rev-vdW-DF2 force constants of an adsorbate by finite differences in our DFT code, 2 runs (91 atoms): 341 to 396 s each on 16 vCPUs (AMD EPYC)."]}